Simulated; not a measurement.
{"formula": "SrIrZn3", "space_group": "C2/m", "property": "relaxed structure and formation energy", "method": {"name": "r²SCAN", "program": "dft", "known_error": "On alloys and other crystals with few anions or none in our tests, it missed measured formation enthalpies by 0.05 eV per atom and volumes by 1.5% on average. Its competing phases and elements may have used any of our builds. Put on one zero, their energies agreed within 0.13 meV per atom in nine of ten, but about one magnetic run in fifty ended in another state."}, "notes": ["A learned potential took the relaxation's first steps, and DFT finished it. No distortion of lower symmetry was looked for, except any that an order of spins or orbitals brings, so the crystal may be unstable against one.", "The values with spin–orbit coupling rest on a further run, with no atom moved. All the others leave it out.", "The hull is built from a list of measured and predicted phases of these elements, in the same method. Most of those were relaxed by a learned potential and then loosely by DFT, which in a few left the potential's cell as it was.", "In our tests the cohesive energies of 22 transition metals missed by 0.4 eV per atom on average, and a compound carries its elements' errors in proportion.", "The states at the Fermi level are averaged over about 0.1 eV.", "A label such as Zn1 counts that element's sites, in the structure's order.", "The formation energy is relative to fcc Sr (ferromagnetic in r²SCAN, unlike the real metal; the moments lower that metal by about 8 meV per Sr atom), fcc Ir and hcp Zn."], "structure": {"cell": {"a": 15.506, "b": 4.295, "c": 5.962, "beta": 98.32}, "sites": [["Sr", "4i", 0.3492, 0, 0.1349], ["Ir", "4i", 0.1368, 0, 0.285], ["Zn", "2a", 0, 0, 0], ["Zn", "2c", 0, 0, 0.5], ["Zn", "4i", 0.2718, 0, 0.6056], ["Zn", "4i", 0.4424, 0, 0.6647]], "relaxed_in": "r²SCAN", "before_relaxation": {"source": "a calculated one from the Alexandria database", "space_group": "C2/m", "cell": {"a": 15.624, "b": 4.349, "c": 6.024, "beta": 98.01}, "sites": [["Sr", "4i", 0.3487, 0, 0.1351], ["Ir", "4i", 0.138, 0, 0.2814], ["Zn", "2a", 0, 0, 0], ["Zn", "2c", 0, 0, 0.5], ["Zn", "4i", 0.2706, 0, 0.6098], ["Zn", "4i", 0.4421, 0, 0.6672]]}}, "values": {"formation_energy_eV_per_atom": -0.354, "energy_above_hull_meV_per_atom": 25, "cohesive_energy_eV_per_atom": 3.02, "band_gap_eV": 0.0, "states_at_fermi_level_per_eV_per_atom": 0.49, "unenhanced_sommerfeld_coefficient_mJ_per_K2_per_mol_of_atoms": 1.15, "density_g_per_cm3": 8.05, "volume_Å3_per_atom": 19.64, "magnetic_order": "none", "formation_energy_with_spin_orbit_eV_per_atom": -0.349, "band_gap_with_spin_orbit_eV": 0.0, "states_at_fermi_level_with_spin_orbit_per_eV_per_atom": 0.46, "dimensions_of_bonding": 3, "is_polar": false, "nearest_neighbours_Å": {"Ir–Zn": 2.51, "Zn–Zn": 2.53, "Sr–Zn": 3.21}, "neighbours": {"Sr": "11 Zn at 3.21 to 3.65 Å, 3 Ir (2 at 3.33 and 1 at 3.53 Å) and 2 Sr at 3.90 Å", "Ir": "7 Zn at 2.51 to 2.63 Å and 3 Sr (2 at 3.33 and 1 at 3.53 Å)", "Zn1": "2 Ir at 2.52 Å (180° apart), 6 Zn at 2.98 Å and 4 Sr at 3.36 Å", "Zn2": "6 Zn (4 at 2.57 and 2 at 2.98 Å), 2 Ir at 2.63 Å and 4 Sr at 3.65 Å", "Zn3": "3 Zn (2 at 2.53 and 1 at 2.62 Å), 3 Ir (2 at 2.60 and 1 at 2.62 Å) and 4 Sr (2 at 3.21 and 2 at 3.37 Å)", "Zn4": "2 Ir at 2.51 Å, 6 Zn at 2.57 to 2.98 Å and 3 Sr (2 at 3.28 and 1 at 3.33 Å)"}, "lowest_mixture_of_other_formulas": [{"formula": "SrIr2Zn3", "space_group": "P6/mmm", "share_of_atoms": 0.48, "formation_energy_eV_per_atom": -0.383, "structure_is_by_analogy": true}, {"formula": "SrZn5", "space_group": "Pnma", "share_of_atoms": 0.36, "formation_energy_eV_per_atom": -0.26, "structure_is_from": "the Materials Project"}, {"formula": "Sr3Ir2Zn3", "space_group": "Cmcm", "share_of_atoms": 0.16, "formation_energy_eV_per_atom": -0.355, "structure_is_from": "Alexandria"}], "energy_above_that_mixture_meV_per_atom": -20}, "notes_on_the_results": {"notes": ["The crystal lies 25 meV per atom above another structure of this formula, one from OQMD in space group P4/nmm. That structure has a formation energy of −0.379 eV per atom and 20.9 Å³ per atom, and is listed with 10 atoms in its primitive cell. On its own mesh of k-points, that structure's gap is zero in r²SCAN.", "No lower state came from starting with parallel or opposed spins."]}, "run_times": {"relaxation_and_ground_state": ["The learned potential PET-MAD, first guess at the structure, which DFT may not use (10 atoms): 14 s on 4 vCPUs (AMD EPYC).", "r²SCAN single point, 4 runs (10 atoms): from 15 s (192 k-points, light settings) to 19 s (196 k-points, light settings) on 4 vCPUs (Intel Xeon), summing to 68 s.", "r²SCAN single point, 9 runs: from 6 s (10 atoms, 196 k-points, spin-polarised, light settings) to 22 s (20 atoms, 98 k-points, spin-polarised, light settings) on 16 vCPUs, summing to 2.2 min.", "r²SCAN relaxation (10 atoms, 200 k-points, 5 steps): 17 s on 16 vCPUs (Intel Xeon).", "r²SCAN single point with band energies (10 atoms, 240 k-points, bands at 356 k-points): 7 s on 16 vCPUs (AMD EPYC).", "r²SCAN single point with density of states (10 atoms, 135 k-points, 1,080-point k-mesh for the density of states): 11 s on 16 vCPUs (Intel Xeon).", "r²SCAN+SOC single point with density of states (10 atoms, 135 k-points, 1,080-point k-mesh for the density of states): 31 s on 16 vCPUs (AMD EPYC).", "Together these used 58 vCPU-minutes."]}}